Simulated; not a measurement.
{"what": "The passage of one Sb atom through monolayer 1H-MoSe₂ with one Mo vacancy.", "series": ["Metals through monolayer 1H-MoSe₂ with one Mo vacancy (the metal changes)", "Sb through openings in monolayer 1H-MoSe₂ (the opening changes)", "Sb through sheets with one metal vacancy (the sheet changes)"], "method": "Plane-wave PAW DFT in our DFT code, with a smooth cutoff about 450 eV, Gaussian smearing of 0.01 eV, a dipole correction and a search for lower electronic states at each minimum and top. Structures, and every value that names no other method, are from r²SCAN+rVV10 on Γ alone, at its own lattice constant. The values of HSE06+rVV10, rev-vdW-DF2, RPBE are single points at those structures, and not their own minima or saddles. HSE06's rVV10 has our DFT code's own fitted damping. RPBE has no dispersion. Each value under energies includes the change that r²SCAN+rVV10 gave on a Γ-centred 3×3 k-mesh. The periodic cell is neutral, with one guest, and the sheet free-standing, with no substrate, metal film or field. Energies are static, with no zero-point or thermal terms, and with collinear spin and no spin–orbit coupling.", "search": "The learned potential PET-MAD-S 1.6 proposed the structures: it dropped the atom on up to ten spots of each face (or of one, where they're alike) and put it at 16 random places in the sheet, all within 2.5 Å of the defect's middle, and relaxed 2 ways through, of which 1 had its minima relaxed in DFT. The minima and tops given here were then relaxed in r²SCAN+rVV10, with every atom free and the cell fixed, the tops by a climbing elastic band. The atom was also dropped into the widest channel in r²SCAN+rVV10 itself. The path is the lowest over all those hops, which may be joined through copies by symmetry. Hops that looked far lower than the highest weren't climbed. No path was tried on which the atom stays behind in place of one of the sheet's, so a lower route may exist.", "lab_check": "The barriers are unchecked, as we found no measured one for a metal's passage through a known opening. Against related measurements, mostly on supported sheets or bulk crystals, r²SCAN+rVV10 missed two of our marks. Taking a top under the free atom's energy plus 0.3 eV as passable, it gave 4 of 5 reported outcomes (3 of them inferred with DFT's help), but not the only one that was blocked, Au at bilayer silica. For K on graphene it gave a binding 46% (0.46 eV) stronger, and a height just over 7% lower, than those on graphite, against marks of 25% and 7%. It met our marks on 6 bond lengths in graphene's holes (1.2% off on average; 4 are EXAFS fits of N-doped carbon powders) and on adatoms' sites and magnetism (5 of 6 right, but not Co's site).", "known_errors": "The search can miss a lower path or minimum. A second one, with other random starts and twice the effort, moved 5 of 58 random cases' barriers by over 0.1 eV: one down by 0.4 eV (53%), and four up by 8 to 14%. Another learned potential led DFT to a barrier over 0.1 eV lower in 2 of 27 (by 4 to 5%), and to such a deeper minimum in 1 of 28 (by 7% of its binding). Cells about twice as large moved 10 barriers by 0.05 eV on average (1.5% of their mean, but 45% of the smallest), and their binding energies by up to 7%, though the cases that depend most on the k-mesh weren't among them. In 4 cases VASP, on the same structures, differed by up to 0.02 eV in the barrier (at most 8%) and up to 0.13 eV in the binding energy (29% of that one).", "definitions": "A minimum counts if the guest has pulled none of the sheet's atoms from its place and lies within 3.3 Å of the defect's axis, or else only where no other was found. A landing is the lowest such one that an atom dropped from that side relaxed into, which can lie within the sheet, or at which the proposed paths stopped at over 2.2 Å from the middle on that side, if the way from there has the same top. A barrier is the path's top over that landing, so it leaves out the energy to get away again afterwards. The binding energy is the free atom's and the empty sheet's, less that of the deepest minimum that counts, which needn't lie on the path. A height is over the sheet's middle plane, as that lies about the atom. The solid metal is rhombohedral Sb.", "doubts": ["Some of these results are doubtful; see the notes after them."], "empty_sheet": {"cell": "Mo26Se54", "unstrained_lattice_constant_A": 3.304, "faces_are_alike": true, "widest_straight_channel_radius_to_the_nuclei_A": 1.9, "cell_moment_muB": {"r²SCAN+rVV10": 4.0, "HSE06+rVV10": 4.0, "rev-vdW-DF2": 4.0, "RPBE": 4.0}, "highest_filled_and_lowest_empty_level_from_the_upper_vacuum_eV": {"r²SCAN+rVV10": [-5.33, -4.96], "HSE06+rVV10": [-5.62, -4.79]}, "about": "This is the lowest form that was found from starts near the plain cut. One whose atoms have hopped to other sites could be lower.", "largest_move_as_the_opening_relaxed_A": 0.11}, "free_atom_moment_muB": {"r²SCAN+rVV10": 3.0, "HSE06+rVV10": 3.0, "rev-vdW-DF2": 3.0, "RPBE": 3.0}, "outcome": "A trap lies on the path, out of which the atom has to climb about 2.5 eV in r²SCAN+rVV10, more than the barrier from above. In r²SCAN+rVV10 the cell's moment is 3 μB at the upper landing and 1 at the top, so the barrier assumes that the spin changes freely on the way. In r²SCAN+rVV10 the opening holds the atom 3.8 eV more tightly than the perfect sheet does, so getting away costs more than passing.", "energies": {"barrier_from_above_eV": {"r²SCAN+rVV10": 1.15, "HSE06+rVV10": 1.09, "rev-vdW-DF2": 1.06, "RPBE": 1.21}, "binding_energy_eV": {"r²SCAN+rVV10": 4.11, "HSE06+rVV10": 4.95, "rev-vdW-DF2": 4.1, "RPBE": 3.09}, "top_over_the_free_atom_eV": {"r²SCAN+rVV10": -1.66, "HSE06+rVV10": -2.14, "rev-vdW-DF2": -1.76, "RPBE": -0.81}, "top_over_the_deepest_minimum_eV": {"r²SCAN+rVV10": 2.45, "HSE06+rVV10": 2.81, "rev-vdW-DF2": 2.34, "RPBE": 2.28}, "deepest_minimum_over_the_solid_metal_eV": {"r²SCAN+rVV10": -1.32}, "top_over_the_solid_metal_eV": {"r²SCAN+rVV10": 1.14}, "deepest_minimum_over_an_adatom_on_the_perfect_sheet_eV": {"r²SCAN+rVV10": -3.82, "HSE06+rVV10": -4.61, "rev-vdW-DF2": -3.75, "RPBE": -3.16}, "top_over_an_adatom_on_the_perfect_sheet_eV": {"r²SCAN+rVV10": -1.37, "HSE06+rVV10": -1.8, "rev-vdW-DF2": -1.41, "RPBE": -0.89}}, "agreement": {"barrier_from_above": "The 4 functionals span 0.15 eV (13% of r²SCAN+rVV10's value), and agree on the sign.", "binding_energy": "The 4 functionals span 1.86 eV (45% of r²SCAN+rVV10's value), and agree on the sign.", "top_over_the_free_atom": "The 4 functionals span 1.33 eV (80% of r²SCAN+rVV10's value), and agree on the sign."}, "landing_from_above": {"height_A": 2.73, "nearest_neighbours_A": {"Se": [2.55, 2.55, 2.55]}, "guest_hirshfeld_moment_muB": 0.06, "guest_bader_charge_e": 0.86, "largest_move_of_a_sheet_atom_A": 0.65, "cell_moment_muB": {"r²SCAN+rVV10": 3.0, "HSE06+rVV10": 1.0, "rev-vdW-DF2": 3.0, "RPBE": 3.0}, "highest_filled_and_lowest_empty_level_from_the_upper_vacuum_eV": {"r²SCAN+rVV10": [-4.97, -4.45], "HSE06+rVV10": [-5.28, -4.44]}}, "deepest_minimum": {"height_A": -0.0, "nearest_neighbours_A": {"Se": [2.65, 2.65, 2.68, 2.68, 2.69, 2.69]}, "guest_hirshfeld_moment_muB": 0.01, "guest_bader_charge_e": 1.16, "largest_move_of_a_sheet_atom_A": 0.31, "cell_moment_muB": {"r²SCAN+rVV10": 1.0, "HSE06+rVV10": 1.0, "rev-vdW-DF2": 1.0, "RPBE": 1.0}, "highest_filled_and_lowest_empty_level_from_the_upper_vacuum_eV": {"r²SCAN+rVV10": [-5.26, -4.97], "HSE06+rVV10": [-5.5, -4.81]}}, "top_of_the_path": {"height_A": 1.79, "nearest_neighbours_A": {"Se": [2.53, 2.53, 2.53]}, "guest_hirshfeld_moment_muB": 0.61, "guest_bader_charge_e": 0.73, "largest_move_of_a_sheet_atom_A": 0.82, "cell_moment_muB": {"r²SCAN+rVV10": 1.0, "HSE06+rVV10": 3.0, "rev-vdW-DF2": 3.0, "RPBE": 3.0}, "highest_filled_and_lowest_empty_level_from_the_upper_vacuum_eV": {"r²SCAN+rVV10": [-4.88, -4.6], "HSE06+rVV10": [-5.2, -4.46]}, "energy_of_bending_the_sheet_alone_eV": 1.52}, "path": {"about": "From above to below, in r²SCAN+rVV10, without the finer mesh. Energies count from the landing from above, and the images' include the smearing's entropy.", "steps": [{"minimum_eV": 0.0, "height_A": 2.73, "nearest_neighbours_A": {"Se": [2.55, 2.55, 2.55]}}, {"hop": "climbed", "top_eV": 1.18, "images_height_A": [2.73, 2.39, 1.79, 0.82, 0.27, -0.0], "images_eV": [0.0, 0.24, 1.18, -0.23, -1.09, -1.31], "images_cell_moment_muB": [3.0, 3.0, 1.0, 1.0, 1.0, 1.0]}, {"minimum_eV": -1.31, "height_A": -0.0, "nearest_neighbours_A": {"Se": [2.65, 2.65, 2.68, 2.68, 2.69, 2.69]}}, {"hop": "a copy of another by symmetry", "top_eV": 1.18, "images_height_A": [0.0, -0.27, -0.82, -1.79, -2.39, -2.73], "images_eV": [-1.31, -1.09, -0.23, 1.18, 0.24, 0.0], "images_cell_moment_muB": [1.0, 1.0, 1.0, 1.0, 3.0, 3.0]}, {"minimum_eV": 0.0, "height_A": -2.73, "nearest_neighbours_A": {"Se": [2.55, 2.55, 2.55]}}], "crosses_this_far_from_the_axis_A": 0.0}, "structures": {"about": "Cartesian positions in Å, from r²SCAN+rVV10, of the guest and of 24 of the sheet's atoms about its way.", "cell": [[14.866, 8.583, 0.0], [-14.866, 8.583, 0.0], [0.0, 0.0, 17.0]], "empty": ["Mo 3.31 0.01 0.00", "Se 4.94 -0.96 1.66", "Se 4.94 -0.96 -1.66", "Se -3.25 1.88 1.64", "Se -3.25 1.88 -1.64", "Se 1.57 -0.91 1.59", "Se 1.57 -0.91 -1.59", "Mo -1.61 2.92 0.00", "Se 0.03 1.91 1.59", "Se 0.03 1.91 -1.59", "Se -1.64 4.80 1.67", "Se -1.64 4.80 -1.67", "Mo 1.69 2.92 0.00", "Se 3.31 1.91 1.66", "Se 3.31 1.91 -1.66", "Mo -1.68 -2.93 0.00", "Se 0.00 -3.82 1.66", "Se 0.00 -3.82 -1.66", "Mo 1.65 -2.88 0.00", "Se 3.30 -3.80 1.66", "Se 3.30 -3.80 -1.66", "Mo -3.33 -0.07 0.00", "Se -1.64 -0.98 1.59", "Se -1.64 -0.98 -1.59"], "landing_from_above": ["Sb 0.00 0.00 2.93", "Mo 3.38 -0.01 0.07", "Se 5.08 -0.97 1.66", "Se 4.94 -0.95 -1.67", "Se -3.34 1.93 1.69", "Se -3.26 1.88 -1.61", "Se 2.04 -1.18 1.95", "Se 1.58 -0.91 -1.37", "Mo -1.68 2.94 0.07", "Se 0.00 2.35 1.95", "Se 0.00 1.82 -1.37", "Se -1.69 4.89 1.66", "Se -1.65 4.75 -1.67", "Mo 1.69 2.94 0.07", "Se 3.34 1.93 1.69", "Se 3.26 1.88 -1.61", "Mo -1.70 -2.93 0.07", "Se 0.00 -3.85 1.69", "Se 0.00 -3.76 -1.61", "Mo 1.70 -2.93 0.07", "Se 3.38 -3.91 1.66", "Se 3.30 -3.80 -1.67", "Mo -3.39 -0.01 0.07", "Se -2.04 -1.18 1.95", "Se -1.58 -0.91 -1.37"], "deepest_minimum": ["Sb 0.01 0.01 0.00", "Mo 3.45 -0.01 0.00", "Se 5.04 -0.98 1.68", "Se 5.04 -0.98 -1.68", "Se -3.31 1.91 1.64", "Se -3.31 1.91 -1.64", "Se 1.83 -1.06 1.66", "Se 1.83 -1.06 -1.66", "Mo -1.70 2.99 0.00", "Se 0.00 2.08 1.65", "Se 0.00 2.08 -1.65", "Se -1.67 4.85 1.68", "Se -1.67 4.85 -1.68", "Mo 1.71 2.98 0.00", "Se 3.32 1.91 1.65", "Se 3.32 1.91 -1.65", "Mo -1.79 -2.97 0.00", "Se 0.00 -3.79 1.63", "Se 0.00 -3.79 -1.63", "Mo 1.79 -2.97 0.00", "Se 3.39 -3.88 1.69", "Se 3.39 -3.88 -1.69", "Mo -3.46 -0.01 0.00", "Se -1.83 -1.05 1.65", "Se -1.83 -1.05 -1.65"], "top_of_the_path": ["Sb 0.00 0.00 2.04", "Mo 3.43 -0.04 0.11", "Se 5.15 -1.00 1.68", "Se 4.95 -0.96 -1.67", "Se -3.34 1.93 1.71", "Se -3.23 1.87 -1.57", "Se 2.19 -1.27 2.00", "Se 1.60 -0.93 -1.31", "Mo -1.68 2.99 0.11", "Se 0.00 2.53 2.00", "Se 0.00 1.85 -1.31", "Se -1.71 4.96 1.68", "Se -1.64 4.76 -1.67", "Mo 1.68 2.99 0.11", "Se 3.34 1.93 1.71", "Se 3.23 1.87 -1.57", "Mo -1.75 -2.95 0.11", "Se 0.00 -3.86 1.71", "Se 0.00 -3.73 -1.57", "Mo 1.75 -2.95 0.11", "Se 3.44 -3.96 1.68", "Se 3.30 -3.81 -1.67", "Mo -3.43 -0.04 0.11", "Se -2.19 -1.26 2.00", "Se -1.60 -0.92 -1.31"]}, "notes_on_the_results": {"doubts": ["The top is a crossing of two electronic states, and not a smooth saddle. Other functionals would put that crossing elsewhere, so their single points there are probably too low."]}, "run_times": ["relaxation with r²SCAN+rVV10 in our DFT code (3 atoms): 7 s on 8 vCPUs (AMD EPYC).", "starting structures, relaxed by the learned potential PET-MAD-S 1.6 (80 atoms): 45 s on 4 vCPUs (AMD EPYC).", "r²SCAN+rVV10 relaxations in our DFT code, with searches for lower electronic states, 25 runs (80 to 81 atoms): 198 to 1,593 s each on 16 vCPUs (AMD EPYC, AMD EPYC 9755, Intel Xeon).", "a search for resting places and paths, by the learned potential PET-MAD-S 1.6 (81 atoms): 199 s on 8 vCPUs (AMD EPYC).", "r²SCAN+rVV10 climbing elastic band in our DFT code, with a search for lower electronic states at its top (81 atoms): 3,818 s on 16 vCPUs (Intel Xeon).", "single points in our DFT code, with searches for lower electronic states, by r²SCAN+rVV10, rev-vdW-DF2, RPBE, 5 runs (1 to 81 atoms): 48 to 4,581 s each on 16 vCPUs (AMD EPYC, Intel Xeon).", "HSE06+rVV10 single point in our DFT code, started from r²SCAN+rVV10's, with searches for lower electronic states, 3 runs (81 atoms): 82 to 91 s each on one H100.", "single points in our DFT code, with searches for lower electronic states, by r²SCAN+rVV10 (80 atoms): 196 s on 16 vCPUs (AMD EPYC).", "HSE06+rVV10 single point in our DFT code, started from r²SCAN+rVV10's, with searches for lower electronic states, 2 runs (1 to 80 atoms): 15 to 81 s each on one H200.", "r²SCAN+rVV10 relaxation of the solid metal in our DFT code (2 atoms): 16 s on 8 vCPUs (AMD EPYC)."]}